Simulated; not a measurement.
{"formula": "Cu2MnSe4", "space_group": "Imma", "property": "magnetic ground state among collinear orders", "method": {"name": "r²SCAN", "program": "dft", "known_error": "On metals of V to Ni other than oxides and halides in our tests, it told rightly whether a magnet has a net moment or is an antiferromagnet in 82 of 96, made strong magnets' net moments 14% too large on average, and gave moments to 13 of 22 that have no magnetic order. Its competing phases and elements may have used any of our builds. Put on one zero, their energies agreed within 0.13 meV per atom in nine of ten, but about one magnetic run in fifty ended in another state."}, "notes": ["The moments are spins alone, and a site's is that within a sphere whose radius is about 0.4 of its atom's shortest bond.", "A label such as Cu1 counts that element's sites, in the structure's order.", "The polarisation is averaged over about 0.1 eV.", "Moments that are too large can reverse the polarisation's sign, as they do in iron.", "In our tests r²SCAN made most magnetic metals' net moments too large, a few by over half. A weak moment can be several times too large, and even a large one may not be real.", "Without a U, r²SCAN can turn an insulating sulfide or selenide with moments into a metal, as r²SCAN did GaV₄S₈ in our tests, though most such metals had no gap in HSE06 either."], "caution": "Some of these results are doubtful; see the notes after them.", "structure": {"cell": {"a": 7.075, "b": 7.156, "c": 10.93}, "sites": [["Cu", "4a", 0, 0, 0], ["Cu", "4e", 0, 0.25, 0.6069], ["Mn", "4c", 0.25, 0.25, 0.25], ["Se", "8h", 0, 0.0086, 0.2541], ["Se", "8i", 0.2287, 0.25, 0.0189]], "relaxed_in": "r²SCAN", "starting_structure": "a calculated one from the Alexandria database"}, "values": {"magnetic_order": "ferromagnetic", "kind_of_order_is_decided_in_this_method": true, "net_moment_μB_per_formula_unit": 2.78, "magnetisation_T": 0.23, "site_moments_μB": {"Cu1": -0.06, "Cu2": -0.1, "Mn": 3.3, "Se1": -0.12, "Se2": -0.07}, "spin_polarisation_at_fermi_level_percent": 30, "list_of_orders": [{"order": "parallel spins", "energy_meV_per_magnetic_atom": 0}, {"order": "spins opposed in none of the Mn–Mn pairs at 3.56 Å, half at 6.50 Å and all at 7.16 Å", "energy_meV_per_magnetic_atom": 9.2}, {"order": "spins opposed in half of the Mn–Mn pairs at 3.56 Å, half at 6.50 Å and none at 7.16 Å", "energy_meV_per_magnetic_atom": 10.7}, {"order": "spins opposed in half of the Mn–Mn pairs at 3.56 Å, half at 6.50 Å and all at 7.16 Å", "energy_meV_per_magnetic_atom": 12.5}, {"order": "spins opposed in all of the Mn–Mn pairs at 3.56 Å, all at 6.50 Å and none at 7.16 Å", "energy_meV_per_magnetic_atom": 23}]}, "ground_state": {"method": "r²SCAN", "program": "dft", "energy_above_hull_meV_per_atom": 50}, "notes_on_the_results": {"notes": ["By their coarse meshes of k-points, the list's energies can be several meV off.", "This is the lowest state found from eight collinear starts. The list's distances and energies, per Mn, are from rougher runs with fewer k-points, on the structure relaxed from parallel spins. With the two compared states relaxed and with the full k-points, the best other state of short period lies 11.5 meV per Mn higher. An order that turns over less often, as with two layers up and two down, or unevenly, as with one spin in four, lies closer to parallel spins, at +10.8 meV per Mn with the full k-points, but isn't counted as the best other state. The list leaves out further states, from +24 up."]}}